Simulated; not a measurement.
{"formula": "PtSiBi", "space_group": "R-3m", "property": "plasma frequency and Fermi velocity", "method": {"name": "r²SCAN+rVV10", "program": "The DFT code and BoltzTraP2 26.3.1", "known_error": "In our tests on 28 metals, its plasma frequencies missed the measured ones by 13% in the median and were mostly too high, most of all in the magnets Fe and FeSn, at 1.7 and 2.6 times the measured."}, "notes": ["BoltzTraP2 interpolated the bands from 515 irreducible k-points. The sums over the Fermi surface are at 300 K, without spin–orbit coupling. The plasma frequency is Drude's, unscreened. All electrons are taken to have one mean free path λ, which isn't calculated. Correlations that make electrons heavier are left out."], "structure": {"cell": {"a": 4.016, "c": 27.624}, "sites": [["Pt", "6c", 0, 0, 0.1093], ["Si", "6c", 0, 0, 0.1969], ["Bi", "6c", 0, 0, 0.3833]], "relaxed_in": "r²SCAN+rVV10", "starting_structure": "a calculated one from the Alexandria database"}, "values": {"plasma_frequency_eV": 6.06, "rms_fermi_velocity_1e5_m_per_s": 9.9, "resistivity_times_mean_free_path_1e-16_ohm_m2": 13.7, "lowest_plasma_frequency_eV": 4.48, "highest_plasma_frequency_eV": 6.71, "resistivity_times_mean_free_path_along_best_axis_1e-16_ohm_m2": 11.1, "resistivity_times_mean_free_path_along_worst_axis_1e-16_ohm_m2": 26.4}, "ground_state": {"method": "r²SCAN+rVV10", "program": "dft", "energy_above_hull_meV_per_atom": 59, "magnetic_order": "none"}, "notes_on_the_results": {"notes": ["The plasma frequency is 6.71 eV in the ab plane and 4.48 along c, with a root mean square of 6.06. On their own k-mesh, these sums have 0.31 states per eV and atom at the Fermi level.", "The resistivity times λ is 11.1 × 10⁻¹⁶ Ω m² in the ab plane and 26.4 along c, with a harmonic mean of 13.7."]}, "run_times": {"this_property": ["r²SCAN+rVV10 single point with band energies (6 atoms, 432 k-points, bands at 80 k-points): 11 s on 4 vCPUs (AMD EPYC).", "r²SCAN+rVV10 single point with band energies, 4 runs (6 atoms, 432 k-points): from 6 s (bands at 198 k-points) to 8 s (bands at 515 k-points) on 16 vCPUs (AMD EPYC), summing to 29 s.", "BoltzTraP2, band interpolation and Boltzmann transport, 3 runs (6 atoms, 5 bands): from 12 s (80 irreducible k-points) to 17 s (198 irreducible k-points) on 4 vCPUs (AMD EPYC), summing to 41 s.", "Together these used 11 vCPU-minutes."]}}